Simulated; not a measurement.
{"formula": "Ag2CdSnTe4", "space_group": "I-42m", "property": "a calculation that gave no result", "of": {"calculation": "band gap's change with temperature"}, "method": {"name": "the non-adiabatic theory of Allen, Heine and Cardona, with r²SCAN's electrons and harmonic phonons from displaced atoms in a supercell", "program": "dft"}, "notes": ["The remaining notes are on the crystal's structure and ground state.", "r²SCAN+rVV10 puts Cu's and Ag's filled d levels too high, so such a compound's gap is typically 0.6 to 1.1 eV too narrow, and can close.", "With spin–orbit coupling a gap in r²SCAN+rVV10 is usually too narrow, so it needn't be nearer the real one than the gap without."], "structure": {"cell": {"a": 6.415, "c": 12.946}, "sites": [["Ag", "4d", 0, 0.5, 0.25], ["Cd", "2a", 0, 0, 0], ["Sn", "2b", 0, 0, 0.5], ["Te", "8i", 0.2457, 0.2457, 0.3712]], "relaxed_in": "r²SCAN+rVV10", "starting_structure": "a calculated one, made by putting other elements into a structure from the Materials Project or the Crystallography Open Database and relaxing it with the learned potential PET-OMat"}, "ground_state": {"method": "r²SCAN+rVV10", "program": "dft", "energy_above_hull_meV_per_atom": 26, "magnetic_order": "none"}, "notes_on_the_results": {"notes": ["The long polar waves need the crystal's Born charges, which couldn't be had. The response to a field didn't converge with the k-points."]}, "run_times": {"this_calculation": ["r²SCAN single point (8 atoms, 147 k-points): 16 s on 4 vCPUs (Intel Xeon).", "r²SCAN DFPT permittivity and Born charges with their ground state, 2 runs (8 atoms): 4.3 min (147 k-points, 320-point k-mesh for the field's response in a reduced basis) and 14 min (600 k-points, 1,920-point k-mesh for the field's response in a reduced basis) on 16 vCPUs (Intel Xeon).", "The learned potential PET-OMAD, relaxation, and quasi-harmonic phonons in supercells (8-atom unit cell): 87 s on 4 vCPUs (AMD EPYC).", "r²SCAN+rVV10 single point, 4 runs (8 atoms, 147 k-points): 20 to 24 s each on 4 vCPUs (Intel Xeon), summing to 91 s.", "r²SCAN+rVV10 single point with band energies, 3 runs (8 atoms, 5×5×5 k-mesh, bands at 61 k-points): 14 to 16 s each on 16 vCPUs (Intel Xeon), summing to 45 s.", "r²SCAN+rVV10 single point with band energies (8 atoms, 75 k-points, bands at 61 k-points): 46 s on 4 vCPUs (Intel Xeon).", "The learned potential PET-MAD, relaxation, and quasi-harmonic phonons in supercells (8-atom unit cell): 1.9 min on 4 vCPUs (Intel Xeon).", "Together these used 5.4 vCPU-hours."]}}